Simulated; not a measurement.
{"formula": "Ba3NiAu", "space_group": "C2/m", "property": "magnetic ground state among collinear orders", "method": {"name": "r²SCAN+rVV10", "program": "dft", "known_error": "On metals of V to Ni other than oxides and halides in our tests, it told rightly whether a magnet has a net moment or is an antiferromagnet in 82 of 96, made strong magnets' net moments 14% too large on average, and gave moments to 13 of 22 that have no magnetic order. Its competing phases and elements may have used any of our builds. Put on one zero, their energies agreed within 0.13 meV per atom in nine of ten, but about one magnetic run in fifty ended in another state."}, "notes": ["The moments are spins alone, and a site's is that within a sphere whose radius is about 0.4 of its atom's shortest bond.", "The values with spin–orbit coupling rest on a further run, with no atom moved and the spins started along c. All the others leave it out.", "Plain r²SCAN's moments in the antiferromagnetic metals that we tested were about right where the measured ones are large, but 1 to 2 μB too high where those are about 2 μB or less. Plain r²SCAN also gives moments, small or large, to many metals that have no magnetic order."], "caution": "Some of these results are doubtful; see the notes after them.", "structure": {"cell": {"a": 18.977, "b": 4.259, "c": 9.954, "beta": 102.11}, "sites": [["Ba", "4i", 0.0594, 0, 0.3579], ["Ba", "4i", 0.2197, 0, 0.7109], ["Ba", "4i", 0.3949, 0, 0.043], ["Ni", "4i", 0.2373, 0, 0.0253], ["Au", "4i", 0.4256, 0, 0.3821]], "relaxed_in": "r²SCAN+rVV10", "starting_structure": "a calculated one from the Alexandria database"}, "values": {"magnetic_order": "antiferromagnetic", "kind_of_order_is_decided_in_this_method": true, "net_moment_μB_per_formula_unit": 0.0, "site_moments_μB": {"Ni": [0.28, -0.28]}, "with_spin_orbit": {"sizes_of_spin_moments_μB": {"Ni": 0.27}}, "without_it_on_the_same_k_points": {"sizes_of_spin_moments_μB": {"Ni": 0.28}}, "list_of_orders": [{"order": "the ground state's order (spins opposed in all of the Ni–Ni pairs at 9.57 Å)", "energy_meV_per_magnetic_atom": -8.3}, {"order": "parallel spins (0.1 μB on Ni)", "energy_meV_per_magnetic_atom": 0}, {"order": "no moments", "energy_meV_per_magnetic_atom": 14.4}]}, "ground_state": {"method": "r²SCAN+rVV10", "program": "dft", "energy_above_hull_meV_per_atom": 45}, "notes_on_the_results": {"notes": ["By their coarse meshes of k-points, the list's energies can be several meV off.", "Spins are parallel out to 8.91 Å, and opposed in all of the Ni–Ni pairs at 9.60 Å and in none at 9.72 Å. The spins form alternating (001) layers, 9.7 Å apart. DFT often gives a metal weak moments that the real one lacks, so this one's may not be real.", "This is the lowest state found from six collinear starts. The list's distances and energies, per Ni, are from rougher runs with fewer k-points, on the structure relaxed from parallel spins. With the two compared states relaxed and with the full k-points, this state lies 12.1 meV per Ni below parallel spins."]}}